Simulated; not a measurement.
{"formula": "HgZnTe2", "space_group": "R3m", "property": "Bader charges", "method": {"name": "r²SCAN+rVV10, with Bader's analysis of the density", "program": "our DFT code", "known_error": "In our tests on over 100 crystals, our DFT code's and VASP's mean charges of an element differed by 0.01 e in the median, and by about 0.3 e at most, in perchlorates, where our DFT code's match a calculation with all the electrons."}, "notes": ["Sites are numbered by element in the order of the structure's list, and are given only where an element's atoms differ by 0.05 e or more.", "A Bader charge is not an oxidation state: in a salt it's usually smaller, and in an alloy it also counts how the atoms share the space.", "Our own script averages the atoms' charges, and gives any maximum of the density on a bond between two like atoms of a non-metal or metalloid to those atoms.", "The values leave out spin–orbit coupling.", "The remaining notes are on the crystal's structure and ground state.", "The ground state's two gaps alone don't show whether spin–orbit coupling has inverted the bands.", "With spin–orbit coupling a gap in r²SCAN+rVV10 is usually too narrow, unless the bands are inverted, so it needn't be nearer the real one than the gap without."], "caution": "The crystal's structure or ground state is in some doubt; see the notes after the results.", "values": {"mean_charges_e": {"Hg": 0.15, "Zn": 0.61, "Te": -0.38}, "charges_of_unlike_sites_e": {"Te1": -0.48, "Te2": -0.28}, "mean_basin_volumes_Å3": {"Hg": 28.8, "Zn": 17.6, "Te": 39.4}}, "structure": {"cell": {"a": 4.449, "c": 21.911}, "sites": [["Hg", "3a", 0, 0, 0], ["Zn", "3a", 0, 0, 0.4967], ["Te", "3a", 0, 0, 0.1277], ["Te", "3a", 0, 0, 0.6167]], "relaxed_in": "r²SCAN+rVV10", "starting_structure": "a calculated one from the Alexandria database"}, "ground_state": {"method": "r²SCAN+rVV10", "program": "our DFT code", "energy_above_hull_meV_per_atom": 22, "magnetic_order": "none"}, "notes_on_the_results": {"notes": ["The remaining notes are on the crystal's structure and ground state.", "Another structure of this formula, one built by analogy in space group I-42d, lies 19 meV per atom below the crystal.", "In r²SCAN+rVV10, a gap as narrow as this crystal's is often half the real one, or less."]}, "run_times": {"this_property": ["Our DFT code, r²SCAN+rVV10 single point with Bader charges (4 atoms, 338 k-points): 16 s on 4 vCPUs (AMD EPYC)."]}}